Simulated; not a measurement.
{"formula": "NbO(PO4)", "space_group": "P4/n", "property": "orbital make-up of the electronic states", "method": {"name": "r²SCAN, with Löwdin's projections of the states", "program": "our DFT code", "known_error": "In our tests on 61 crystals, our DFT code and VASP agreed within 0.05 eV on a centre and 1 point on a share nine times in ten, but another choice of orbitals often changes a share by 10 to 60% of itself, and typically moves a centre by 0.1 eV, or by 0.3 for an early metal's d and 0.7 for a metal's p."}, "notes": ["Our DFT code projects the states on free atoms' orbitals, made orthogonal by Löwdin's method, and our own script averages over energy, so counts and shares are approximate.", "A shell's centre is the mean energy of the middle 80% of its filled states, over all its element's atoms, and its marks are the means around their 10% and 90% points. Its count includes its share of the bonds, so a formally empty shell has one too.", "What a shell has below the lowest energy that is counted, as in the 2s bands of N, O and F, is left out, so its count can be short.", "Energies are from the valence-band top, and states are counted down to −12 eV. A shell may have gaps between its marks, so its centre is a mean and needn't be a level. Weight in a distant band can pull a mark far out, and the centre too.", "The shares of the highest filled and the lowest empty state are means over any states that are degenerate with them. Those within 0.3 eV can differ, since a flatter band nearby can outweigh that state.", "The rest of the states lies in shells that aren't named, such as most elements' outer s, or in no orbital, as between the atoms. Most metals' empty p shells aren't projected on, so their neighbours' counts and shares take in part of that weight.", "The remaining notes are on the crystal's structure and ground state.", "In a wide-gap oxide of Ti, V, Nb, Ta, Mo or W, the gap in r²SCAN is typically 0 to 15% below the measured edge of absorption, by our tests."], "values": {"filled_shells": {"Nb 4d": {"electrons_per_atom": 2.6, "centre_eV": -3.7, "lower_mark_eV": -7.2, "upper_mark_eV": -1.6}, "P 3p": {"electrons_per_atom": 1.0, "centre_eV": -5.4, "lower_mark_eV": -6.7, "upper_mark_eV": -2.3}, "O 2p": {"electrons_per_atom": 4.9, "centre_eV": -2.74, "lower_mark_eV": -6.4, "upper_mark_eV": -0.6}}, "shares_within_0.3_eV_of_the_valence_band_top_percent": {"O 2p": 99, "the rest": 1}, "shares_within_0.3_eV_of_the_conduction_band_bottom_percent": {"Nb 4d": 72, "O 2p": 18, "P 3p": 4, "the rest": 6}, "shares_of_the_highest_filled_state_percent": {"O 2p": 99, "the rest": 1}, "shares_of_the_lowest_empty_state_percent": {"Nb 4d": 72, "O 2p": 14, "P 3p": 7, "the rest": 6}}, "structure": {"origin_choice": 2, "cell": {"a": 6.419, "c": 4.103}, "sites": [["Nb", "2c", 0.25, 0.25, 0.2813], ["P", "2a", 0.25, 0.75, 0], ["O", "2c", 0.25, 0.25, 0.7098], ["O", "8g", 0.0561, 0.7302, 0.786]], "relaxed_in": "r²SCAN", "starting_structure": "a measured one from the Crystallography Open Database"}, "ground_state": {"method": "r²SCAN", "program": "our DFT code", "energy_above_hull_meV_per_atom": 0, "magnetic_order": "none"}, "run_times": {"this_property": ["Our DFT code, r²SCAN single point with density of states (14 atoms, 96 k-points, 1,134-point k-mesh for the density of states): 12 s on 16 vCPUs (AMD EPYC)."]}}